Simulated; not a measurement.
{"formula": "La2TeF4", "space_group": "R-3m", "property": "lattice thermal conductivity", "of": {"temperature_K": 600}, "method": {"name": "the phonons' Boltzmann equation with three-phonon, four-phonon and isotope scattering, and wave-like tunnelling between branches, on forces from r²SCAN", "program": "The DFT code, phono3py 4.13 and FourPhonon 1.3, with our own scripts for the force constants", "known_error": "In our test of r²SCAN near 300 K on 7 crystals with such strongly damped phonons, it was typically a factor of 1.4 from the measured value, and mostly too low."}, "notes": ["The crystal is taken as perfectly ordered, and any mixing of its elements on one kind of site, as in a solid solution, would usually lower the conductivity, and greatly if their masses differ widely.", "The conductivity is a mean over directions, for the perfect lattice as it is at 0 K, whether or not that survives to this temperature.", "The force constants were fitted to the forces in 114 randomly displaced supercells, with Born charges found by perturbation theory with r²SCAN.", "The strongest bonds set the cubic forces' share, which says little of a loosely held atom.", "The carriers' medians are weighted by the heat that each mode carries, and that of the free path needn't be the product of the other two. These medians follow whichever modes still carry the heat, so more scattering can raise them.", "Branches are counted from the lowest at each wavevector.", "The phonons' mesh has 1,521 wavevectors, and a listed mode's share of the heat is that of all its equivalent wavevectors together. The modes nearest Γ also stand for the longer waves that the mesh misses, so their shares, and those of the lowest frequencies, depend on the mesh.", "Tunnelling between branches is in the conductivity, and is left out of the shares of the heat and of the medians.", "The grains' walls are taken to scatter every phonon. The values by axis within one grain have the bulk crystal's tunnelling.", "Wavevectors q are in the reciprocal axes of the conventional cell.", "The values leave out spin–orbit coupling.", "The remaining notes are on the crystal's structure and ground state.", "The gap of a halide in r²SCAN is typically 25 to 35% too narrow, by our tests.", "With spin–orbit coupling a gap in r²SCAN is usually too narrow, so it needn't be nearer the real one than the gap without."], "caution": "Some of these results are doubtful; see the notes after them.", "structure": {"cell": {"a": 4.229, "c": 24.536}, "sites": [["La", "6c", 0, 0, 0.2384], ["Te", "3a", 0, 0, 0], ["F", "6c", 0, 0, 0.1396], ["F", "6c", 0, 0, 0.4356]], "relaxed_in": "r²SCAN", "starting_structure": "a calculated one from the Alexandria database"}, "values": {"conductivity_W_per_m_K": 1.5, "conductivity_by_axis_W_per_m_K": {"a": 1.6, "b": 1.6, "c": 1.3}, "isotopically_pure_conductivity_W_per_m_K": 1.5, "conductivity_in_100_nm_grains_W_per_m_K": 1.3, "conductivity_by_axis_within_one_100_nm_grain_W_per_m_K": {"a": 1.5, "b": 1.5, "c": 1.1}, "frequency_below_which_heat_is_carried_in_100_nm_grains_cm-1": {"50%": 64, "90%": 163}, "percent_of_heat_by_the_lowest_three_branches_in_100_nm_grains": 62, "lattice_thermal_diffusivity_mm2_per_s": 0.66, "isochoric_heat_capacity_MJ_per_m3_K": 2.24, "heat_carriers": {"median_free_path_nm": 6.6, "median_speed_km_per_s": 2.3, "median_lifetime_ps": 2.7, "percent_of_heat_capacity_that_carries_half_the_heat": 1.4}, "frequency_below_which_heat_is_carried_cm-1": {"50%": 59, "90%": 150}, "percent_of_heat_by_frequency_cm-1": {"0 to 25": 16, "25 to 50": 25, "50 to 75": 24, "75 to 100": 14, "100 to 125": 8, "125 to 150": 3, "150 to 175": 2, "175 to 200": 2, "200 to 225": 1, "over 225": 5}, "percent_of_heat_by_branch": {"1": 19, "2": 25, "3": 22, "4": 7, "5": 7, "6": 3, "7 to 21": 17}, "modes_that_carry_the_most_heat": [{"branch": 3, "at": "q = (1/13, 0, 0)", "equivalent_wavevectors": 6, "frequency_cm-1": 36, "speed_km_per_s": 4.9, "lifetime_ps": 6.6, "percent_of_heat": 3.7}, {"branch": 3, "at": "q = (0, 0, 1/3)", "equivalent_wavevectors": 2, "frequency_cm-1": 22, "speed_km_per_s": 4.8, "lifetime_ps": 24, "percent_of_heat": 2.7}, {"branch": 3, "at": "q = (0, 1/13, 1/3)", "equivalent_wavevectors": 6, "frequency_cm-1": 38, "speed_km_per_s": 4.5, "lifetime_ps": 6.3, "percent_of_heat": 2.4}, {"branch": 1, "at": "q = (1/13, 0, 0)", "equivalent_wavevectors": 6, "frequency_cm-1": 16, "speed_km_per_s": 2.3, "lifetime_ps": 18, "percent_of_heat": 2.2}, {"branch": 3, "at": "q = (1/13, 0, 1/3)", "equivalent_wavevectors": 6, "frequency_cm-1": 41, "speed_km_per_s": 4.7, "lifetime_ps": 5.5, "percent_of_heat": 2.2}, {"branch": 2, "at": "q = (1/13, 0, 0)", "equivalent_wavevectors": 6, "frequency_cm-1": 18, "speed_km_per_s": 2.6, "lifetime_ps": 13, "percent_of_heat": 2.1}, {"branch": 2, "at": "q = (1/13, 0, 1/3)", "equivalent_wavevectors": 6, "frequency_cm-1": 23, "speed_km_per_s": 3.0, "lifetime_ps": 12, "percent_of_heat": 2.0}, {"branch": 2, "at": "q = (0, 1/13, 1/3)", "equivalent_wavevectors": 6, "frequency_cm-1": 25, "speed_km_per_s": 3.0, "lifetime_ps": 11, "percent_of_heat": 1.8}], "heat_capacity_weighted_anharmonic_linewidth_percent_of_frequency": 7.7, "cubic_forces_at_classical_thermal_displacements_percent_of_harmonic": 23, "four_phonon_percent_of_heat_carrying_phonons_scattering": 15, "tunnelling_percent_of_conductivity": 24}, "ground_state": {"method": "r²SCAN", "program": "dft", "energy_above_hull_meV_per_atom": 0, "magnetic_order": "none"}, "notes_on_the_results": {"notes": ["The conductivity would be 14% higher without four-phonon scattering, and unchanged in the relaxation-time approximation.", "Our own correction for the longest sound waves, which phono3py's mesh samples poorly, gives 7% of the conductivity.", "Tunnelling isn't calculated again for the mean values without four-phonon scattering, with one isotope of each element and in grains, but is held at 0.36 W/(m K).", "By the fitted force constants, the lowest optical mode at Γ is 75 cm⁻¹, moving the atoms mostly perpendicular to c, with 93% of its kinetic energy on La; and the lowest mode of the waves that double the cell, at q = (0, 0, 3/2), is 44 cm⁻¹, moving the atoms mostly perpendicular to c, with 49% of its kinetic energy on Te and 47% on La.", "At 600 K its phonons are strongly damped. Heat then also shifts their frequencies, which is left out, and can change the value by a third or more.", "A separate calculation of its harmonic spectrum, by frozen waves, found no imaginary mode at its own wavevectors."]}, "run_times": {"this_property": ["Drawing of randomly displaced supercells: 1 s on 4 vCPUs (AMD EPYC).", "r²SCAN single point, 118 runs: from 9 s (21 atoms, 2×2×2 k-mesh) to 31 s (35 atoms, 2×2×2 k-mesh) on 4 vCPUs (AMD EPYC), summing to 34 min.", "r²SCAN DFPT permittivity and Born charges with their ground state (7 atoms, 196 k-points, further k-points of its own for the field's response): 30 s on 16 vCPUs (Intel Xeon).", "phono3py and FourPhonon, phonon Boltzmann transport with three-phonon scattering and randomly sampled four-phonon processes, after a fit of force constants to given forces (7 atoms, 1,521 three-phonon q-points): 3.7 min on 16 vCPUs (Intel Xeon).", "Together these used 3.4 vCPU-hours."]}}